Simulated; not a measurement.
{"fragment": "H", "formula": "H", "face": "RuAl(110)", "about": "Part of a network of reactions for the thermal atomic layer deposition of RuAl on itself. The slab was cut from the crystal at rev-vdW-DF2's lattice (a = 2.993 Å), and is 6.3 Å thick, with its lowest 50% of atoms held and Al and Ru outermost. In rev-vdW-DF2 its surface energy is 42% above that of the lowest face that was tried, (100), at chemical potentials midway between those of the film's equilibria with its two neighbouring solids. In rev-vdW-DF2's tests of this slab with Cl, CO and an adatom, a finer k-mesh than the energies' moved an energy of adsorption by up to 0.007 eV (0.4%), a wider cell (where the site was the same) by 0.01 eV (0.6%), and more held layers by 0.05 eV (2.7%), where the percentages are of those energies' mean size. The clean slab has no moment in rev-vdW-DF2, but r²SCAN+rVV10 has a magnetic state that is 1 meV an atom lower, which isn't used.", "method": "Plane-wave PAW DFT. rev-vdW-DF2 made the structures and vibrations, from starts that learned potentials proposed, and r²SCAN+rVV10, optB88-vdW and RPBE are single points on those structures. optB88-vdW is close kin to rev-vdW-DF2, so their agreement shows little, and RPBE has no dispersion, so it binds large fragments too weakly. A star marks what is adsorbed. Each fragment is alone in its cell on a clean face, where a film that grows is crowded and rough. Energies are electronic, with no zero-point energy unless they say so. The slab is Al32Ru32, with its lowest 32 atoms held, in a cell of 1.01 nm² by 20 Å, with a dipole correction. Its k-mesh is 2×2 shifted for structures and 3×3 for energies, which are extrapolated from a Gaussian smearing of 0.2 eV. Each energy had a search for lower electronic states. rev-vdW-DF2's also tested for a magnet, and the other methods have spin only where it found one. Free molecules and solids were relaxed in rev-vdW-DF2 too, in cells and meshes of their own, and each method has one cutoff for them and the slab. Atoms count as bonded within 1.22 times the sum of their covalent radii plus 0.1 Å, and hollows of different stacking aren't told apart. Wavenumbers are with the slab held still, so by the reduced mass the stretch of a bond to one of its atoms is too low, by up to about half where that atom is much the lighter.", "search": "The learned potential PET-MAD relaxed 32 starts, which were made by docking it at random sites. Another learned potential relaxed 48 more starts. DFT relaxed 3 of the proposed structures.", "known_errors": ["Against 9 binding energies of H, O and small molecules on Ru, Rh and Ir, derived from measurements, the mean absolute error was 0.33 eV (29% of the mean size) in rev-vdW-DF2, 0.49 (43%) in r²SCAN+rVV10, 0.33 (29%) in optB88-vdW and 0.29 (25%) in RPBE. In rev-vdW-DF2, all of them were too strong. RPBE's error is mostly that of NH₃ and two alkanes, which it binds too weakly or not at all. In rev-vdW-DF2, 7 differences between them of over 0.2 eV (0.61 on average) were 25% off, and 100% had the right sign. So rev-vdW-DF2 missed our pass mark (0.2 eV and 25%, with differences under 50% off and 85% right in sign). Trends between faces are barely tested. No measured case had a halogen, a precursor or a large ligand, or was on Mo or a compound.", "A random 75 early fragments were searched again, about three times as hard and from another seed. In rev-vdW-DF2 that found a state over 0.1 eV lower (3% of a mean formation energy) in 6 of them, by at most 0.8 eV. The larger ones among them had had about 50 to 65 starts on PET-MAD, where later ones have 112."], "formation_energy_eV": {"reaction": "0.5 H2(g) → H*", "rev-vdW-DF2": -0.65, "r²SCAN+rVV10": -0.8, "optB88-vdW": -0.6, "RPBE": -0.53, "range": "0.27 eV, 42% of their mean size (0.20 eV without RPBE)", "signs": "agree"}, "in_rev-vdW-DF2": {"bonded": "H to 2 Ru", "bonds_to_the_slab_Å": {"H1–Ru(s)": [1.81, 1.81]}, "bader_charge_e": -0.38, "work_function_eV": {"clean": 4.91, "with_it": 4.92}, "d_band_centre_of_the_bonded_atoms_when_clean_eV": -0.83, "largest_move_of_a_slab_atom_Å": 0.06, "wavenumbers_cm-1": "448 1066 1154", "poses_and_their_eV_above_it_on_the_structures_mesh": [["H to 2 Ru", 0.0], ["H to 1 Al and 2 Ru", 0.0]], "structure_Å": "H1 0.00 0.00 0.96; Ru(s) -0.57 -1.44 0.03; Ru(s) 1.17 1.02 0.03"}, "run_times": ["a search for a fragment's poses with the learned potential PET-MAD (65 atoms): 68 s on 16 vCPUs (Intel Xeon).", "relaxations with a learned potential, and not DFT (65 atoms): 3 s on one shared H100.", "rev-vdW-DF2 relaxation of a slab, 4 runs (64 to 65 atoms): 22 to 102 s each on 16 vCPUs (AMD EPYC, Intel Xeon).", "rev-vdW-DF2 single point on a slab, with a search for lower electronic states, 3 runs (64 to 65 atoms): 14 to 268 s each on 16 vCPUs (AMD EPYC, Intel Xeon).", "r²SCAN+rVV10 single point on a slab, with a search for lower electronic states, 2 runs (64 to 65 atoms): 123 to 145 s each on 16 vCPUs (Intel Xeon).", "optB88-vdW single point on a slab, with a search for lower electronic states, 2 runs (64 to 65 atoms): 20 to 49 s each on 16 vCPUs (AMD EPYC, Intel Xeon).", "RPBE single point on a slab, with a search for lower electronic states, 2 runs (64 to 65 atoms): 26 to 48 s each on 16 vCPUs (Intel Xeon).", "rev-vdW-DF2 force constants of an adsorbate by finite differences in the DFT code (65 atoms): 47 s on 16 vCPUs (Intel Xeon)."]}